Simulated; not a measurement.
{"formula": "In6S7", "space_group": "P2_1/m", "property": "point defect", "of": {"defect": "F on S's site", "site": ["S", "2e", 0.8313, 0.25, 0.9675]}, "method": {"name": "HSE06 supercell at one k-point, with the atoms held where r²SCAN left them after a search in PBEsol, and corrected for its size", "program": "VASP 6.6.1, with our DFT code for the band gap and the permittivities, and pydefect 0.10.1 for the correction", "known_error": "Twenty donors' levels were 0.13 eV from measured ones on average, but the eight deeper than 0.1 eV were 0.3 off and the worst 1.2."}, "notes": ["Only the nearest neighbours are listed, so longer bonds may be left out.", "A shallow level's depth isn't the hybrid's own, since the model takes its mass and permittivity from the study in r²SCAN."], "caution": "Some of these results are doubtful; see the notes after them.", "values": {"host_band_gap_eV": 0.81, "stable_charges": [1, 0], "transition_levels": [{"charges": "+1/0", "above_valence_band_eV": 0.81, "below_conduction_band_eV": 0.0, "kind": "shallow donor"}]}, "structure": {"cell": {"a": 9.168, "b": 3.906, "c": 17.39, "beta": 101.98}, "sites": [["In", "2e", 0.0239, 0.25, 0.1035], ["In", "2e", 0.0711, 0.25, 0.6238], ["In", "2e", 0.327, 0.25, 0.9689], ["In", "2e", 0.4719, 0.25, 0.7768], ["In", "2e", 0.6442, 0.25, 0.4531], ["In", "2e", 0.8172, 0.25, 0.6875], ["S", "2e", 0.1163, 0.25, 0.8485], ["S", "2e", 0.1671, 0.25, 0.4971], ["S", "2e", 0.2381, 0.25, 0.2286], ["S", "2e", 0.537, 0.25, 0.0894], ["S", "2e", 0.5583, 0.25, 0.5898], ["S", "2e", 0.7511, 0.25, 0.324], ["S", "2e", 0.8313, 0.25, 0.9675]], "relaxed_in": "r²SCAN", "starting_structure": "a measured one from the Crystallography Open Database"}, "ground_state": {"method": "r²SCAN", "program": "our DFT code", "energy_above_hull_meV_per_atom": 23, "magnetic_order": "none"}, "notes_on_the_results": {"notes": ["Charges from +1 to −1 were calculated, in a supercell of 78 atoms whose images lie 10.0 Å apart. There, at one mean-value k-point, away from Γ, VASP relaxed eleven defect structures with PBEsol, and then, with r²SCAN, the best at each charge that the defect held. A relaxation stops, often at its first step in the second functional, once it is predicted to gain under 4 meV more in the first or 8 meV in the second, and that gain is counted. One that runs out of steps may have up to 50 meV left. The size correction (after Kumagai and Oba) uses a static permittivity of 20 to 69 by axis, from our DFT code's perturbation theory with r²SCAN. That functional gives this crystal a direct gap of only 0.46 eV, so the permittivity is a rough one, from a coarse k-mesh that avoids the points of high symmetry. Of three sites it is on the one that is lowest at a charge of +1, by 0.05 and 0.23 eV in PBEsol. Its other charges were started only there, and on another site its levels may differ. Of the seven sites that S has, only three were calculated.", "VASP then ran HSE06 on three of the defect's structures and on the perfect cell, with the atoms held. Those are the states that were stable in r²SCAN or might become so, and the hybrid hasn't tested any other charge. The valence-band top is the perfect cell's highest level, moved by r²SCAN's step from its k-point to the true top, and the gap of 0.8 eV is HSE06's by our DFT code.", "As the Fermi level rises through the gap, the defect's charge goes from +1 to 0. (+1/0) is shallow: no deeper state of its electron was found, and a hydrogen-like model with a calculated band mass of 0.42 free-electron masses binds it by under 0.01 eV. No negative state was found to be stable in the gap (though the crossing (+1/−1) lies only 0.07 eV inside the conduction band).", "Counting from the valence-band top, the study from r²SCAN's energies, in the same gap, has (+1/0) shallow, under 0.01 eV from the conduction-band bottom by a hydrogen-like model.", "At a charge of +1, it has 3 In at 2.30 to 2.95 Å, where S had 5 In at 2.64 to 2.80 Å (of which 2 In are now 3.06 to 3.51 Å away), and lies 0.6 Å off the site.", "At a charge of −1 the extra electrons spread widely from each of the search's usual starting structures that settled in PBEsol, whose conduction band lies too low. So four distorted starting structures were relaxed again at a k-point where that band lies 0.42 eV higher. None gave a settled structure with those electrons localised in the gap. A DX centre isn't ruled out.", "The remaining notes are on the crystal's structure and ground state.", "In r²SCAN, a gap as narrow as this crystal's is often half the real one, or less."]}, "run_times": {"this_property": ["Our DFT code, r²SCAN single point (26 atoms, 16 k-points): 12 s on 4 vCPUs (AMD EPYC).", "Our DFT code, r²SCAN single point (26 atoms, 72 k-points): 11 s on 16 vCPUs (AMD EPYC).", "Our DFT code, HSE06 single point with band energies (26 atoms, 30 k-points, bands at 2 k-points): 4.8 min on 32 vCPUs (AMD EPYC).", "Our DFT code, r²SCAN single point with band energies (26 atoms, 42 k-points, bands at 4 k-points): 11 s on 16 vCPUs (AMD EPYC).", "Our DFT code, r²SCAN DFPT permittivity and Born charges with their ground state (26 atoms, 18 k-points): 5.8 min on 16 vCPUs (AMD EPYC).", "Our DFT code, r²SCAN DFPT Γ-point phonons with their ground state (26 atoms, 18 k-points): 45 min on 16 vCPUs (AMD EPYC).", "pydefect, finite-size charge corrections, 15 runs: 2 to 3 s each on 4 vCPUs (AMD EPYC), summing to 44 s.", "Its runs, timed or not, include those on the perfect crystal, and the semilocal search for the defect's structures."]}}